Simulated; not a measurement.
{"formula": "Fe(SeO4)F", "space_group": "P-1", "property": "band gap and magnetic moments under pressure", "method": {"name": "r²SCAN+U (U = 2.5 eV on Fe), from cells of slightly less and more volume with the shape and atoms relaxed, at 0 K", "program": "dft", "known_error": "In our tests of r²SCAN on nine mostly stiff crystals without moments, the gap's dE/d ln V was on average 1.0 eV from the measured one and its dE/dP 7 meV per GPa, though a soft crystal's error per GPa can be many times that, and those tests say nothing of a magnet's slopes."}, "notes": ["The remaining notes are on the crystal's structure and ground state.", "In our tests on oxides, the gap in r²SCAN with a U missed measured ones by 0.5 eV on average, and was about as often too wide as too narrow.", "r²SCAN+U can choose the wrong magnetic order, or give one to a crystal that really has none."], "caution": "Some of these results are doubtful; see the notes after them.", "structure": {"cell": {"a": 5.385, "b": 5.336, "c": 7.593, "alpha": 66.85, "beta": 68.21, "gamma": 82.11}, "sites": [["Fe", "1a", 0, 0, 0], ["Fe", "1g", 0, 0.5, 0.5], ["Se", "2i", 0.3584, 0.0596, 0.2644], ["O", "2i", 0.2216, 0.1941, 0.439], ["O", "2i", 0.3268, 0.8444, 0.8442], ["O", "2i", 0.2182, 0.1719, 0.0882], ["O", "2i", 0.3353, 0.7257, 0.3789], ["F", "2i", 0.0423, 0.3386, 0.7651]], "relaxed_in": "r²SCAN+U (U = 2.5 eV on Fe)", "starting_structure": "a calculated one from the Open Quantum Materials Database"}, "values": {"gap_slope_with_pressure_meV_per_GPa": 5.8, "gap_slope_with_log_volume_eV": -0.28, "least_direct_gap_slope_with_log_volume_eV": -0.28, "log_moment_slope_with_log_volume": 0.0, "hydrostatic_bulk_modulus_GPa": 48.0}, "ground_state": {"method": "r²SCAN+U", "program": "dft", "energy_above_hull_meV_per_atom": 0, "band_gap_eV": 2.85, "magnetic_order": "antiferromagnetic"}, "notes_on_the_results": {"notes": ["With 2% less and more volume (steps of 0.02 in ln V), and the shape and atoms relaxed, in the same magnetic order, the pressure changes by +1.02 and −0.90 GPa, which is a bulk modulus of 48.0 GPa. Each 1% of volume changes a by 0.37%, b by 0.44% and c by 0.44%, and the angles too.", "The r²SCAN+U gap changes by +5 meV when squeezed and by −7 meV when stretched, so dE/d ln V is −0.28 eV and dE/dP is 5.8 meV per GPa.", "The gap stays direct, so the least direct gap has nearly the same slope.", "The integral of the spin density's size, which is 0.68 μB per atom, changes by −0.01% when squeezed and by +0.01% when stretched, so d ln m/d ln V is 0.00.", "A slope of under 1 eV in the volume is within the method's error, so even its sign is unsure.", "The remaining notes are on the crystal's structure and ground state.", "The crystal's relaxation moved far from the starting structure."]}, "run_times": {"this_property": ["r²SCAN+U relaxation in a fixed cell, 11 runs (28 atoms, 120 k-points, spin-polarised): from 69 s (2 steps) to 2.8 min (5 steps) on 16 vCPUs (Intel Xeon), summing to 21 min.", "r²SCAN+U single point with band energies, 3 runs (28 atoms, 120 k-points, spin-polarised): from 60 s (bands at 77 k-points) to 81 s (bands at 50 k-points) on 16 vCPUs (Intel Xeon), summing to 3.6 min.", "Together these used 6.7 vCPU-hours."]}}